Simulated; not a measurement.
{"formula": "AgInCr4Se8", "space_group": "F-43m", "property": "Bader charges", "method": {"name": "r²SCAN, with Bader's analysis of the density", "program": "our DFT code", "known_error": "In our tests on over 100 crystals, our DFT code's and VASP's mean charges of an element differed by 0.01 e in the median, and by about 0.3 e at most, in perchlorates, where our DFT code's match a calculation with all the electrons."}, "notes": ["Sites are numbered by element in the order of the structure's list, and are given only where an element's atoms differ by 0.05 e or more.", "A Bader charge is not an oxidation state: in a salt it's usually smaller, and in an alloy it also counts how the atoms share the space.", "Our own script averages the atoms' charges, and gives any maximum of the density on a bond between two like atoms of a non-metal or metalloid to those atoms.", "The remaining notes are on the crystal's structure and ground state.", "r²SCAN can choose the wrong magnetic order, or give one to a crystal that really has none."], "caution": "The crystal's structure or ground state is in some doubt; see the notes after the results.", "values": {"mean_charges_e": {"Ag": 0.35, "In": 1.16, "Cr": 1.27, "Se": -0.82}, "charges_of_unlike_sites_e": {"Se1": -0.87, "Se2": -0.78}, "mean_basin_volumes_Å3": {"Ag": 23.1, "In": 21.2, "Cr": 11.0, "Se": 28.1}}, "structure": {"cell": {"a": 10.78}, "sites": [["Ag", "4a", 0, 0, 0], ["In", "4c", 0.25, 0.25, 0.25], ["Cr", "16e", 0.6292, 0.6292, 0.6292], ["Se", "16e", 0.389, 0.389, 0.389], ["Se", "16e", 0.8613, 0.8613, 0.8613]], "relaxed_in": "r²SCAN", "starting_structure": "a calculated one from the Materials Project"}, "ground_state": {"method": "r²SCAN", "program": "our DFT code", "energy_above_hull_meV_per_atom": 0, "magnetic_order": "ferromagnetic"}, "notes_on_the_results": {"notes": ["The remaining notes are on the crystal's structure and ground state.", "The gap depends on the magnetic order: on the k-points of the final runs in r²SCAN, an order with opposed spins at +6.9 meV per Cr has a gap about 0.5 eV wider than the given order's.", "Without a U, the gap in r²SCAN of a compound with moments on an open d shell can be several times too narrow."]}, "run_times": {"this_property": ["Our DFT code, r²SCAN single point with Bader charges (14 atoms, 128 k-points, spin-polarised): 65 s on 4 vCPUs (AMD EPYC)."]}}